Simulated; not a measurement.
{"formula": "Cs2Li2PuO4", "space_group": "C2/m", "property": "magnetic ground state among collinear orders", "method": {"name": "r²SCAN+U (U = 1 eV on Pu)", "program": "dft", "known_error": "Our tests don't give its error for the magnetic order of a compound of Np or Pu, and it can choose the wrong order, or give one to a crystal that really has none."}, "notes": ["The moments are spins alone, and a site's is that within a sphere whose radius is about 0.4 of its atom's shortest bond.", "A label such as O1 counts that element's sites, in the structure's order.", "The values with spin–orbit coupling rest on a further run, with no atom moved and the spins started along c. All the others leave it out. A small change in an actinide's spin doesn't show that the coupling matters little.", "The moments on plutonium are the spins alone, without the orbital moment, which opposes the spin and is usually as large or larger. The real moments on plutonium, and their order, may be quite different, or they may vanish.", "With spin–orbit coupling a gap in r²SCAN+U is usually too narrow, so it needn't be nearer the real one than the gap without."], "caution": "Some of these results are doubtful; see the notes after them.", "values": {"magnetic_order": "antiferromagnetic", "kind_of_order_is_decided_in_this_method": true, "net_moment_μB_per_formula_unit": 0.0, "site_moments_μB": {"Pu": [3.57, -3.57], "O1": [0.04, -0.04]}, "with_spin_orbit": {"sizes_of_spin_moments_μB": {"Pu": 3.4}}, "without_it_on_the_same_k_points": {"sizes_of_spin_moments_μB": {"Pu": 3.57}}, "list_of_orders": [{"order": "spins opposed in all of the Pu–Pu pairs at 3.59 Å, half at 6.61 Å and none at 6.93 Å", "energy_meV_per_magnetic_atom": -2.7}, {"order": "the ground state's order (spins opposed in all of the Pu–Pu pairs at 3.59 Å, half at 6.61 Å and all at 6.93 Å)", "energy_meV_per_magnetic_atom": -2.7}, {"order": "spins opposed in half of the Pu–Pu pairs at 3.59 Å, 3/4 at 6.61 Å and all at 6.93 Å", "energy_meV_per_magnetic_atom": -0.7}, {"order": "spins opposed in half of the Pu–Pu pairs at 3.59 Å, 3/4 at 6.61 Å and none at 6.93 Å", "energy_meV_per_magnetic_atom": -0.7}, {"order": "parallel spins", "energy_meV_per_magnetic_atom": 0}]}, "structure": {"cell": {"a": 12.725, "b": 3.587, "c": 6.934, "beta": 109.77}, "sites": [["Cs", "4i", 0.1453, 0, 0.5805], ["Li", "4i", 0.319, 0, 0.0185], ["Pu", "2a", 0, 0, 0], ["O", "4i", 0.1852, 0, 0.1082], ["O", "4i", 0.4807, 0, 0.1945]], "relaxed_in": "r²SCAN+U (U = 1 eV on Pu)", "starting_structure": "a calculated one from the Alexandria database"}, "ground_state": {"method": "r²SCAN+U", "program": "dft", "energy_above_hull_meV_per_atom": 0}, "notes_on_the_results": {"notes": ["By their coarse meshes of k-points, the list's energies can be several meV off.", "Spins are opposed in all of the Pu–Pu pairs at 3.59 Å. The spins form alternating (1 1 −1) layers, 3.2 Å apart.", "This is the lowest state found from eight collinear starts. The list's distances and energies, per Pu, are from rougher runs with fewer k-points, on the structure relaxed from parallel spins. With the two compared states relaxed and with the full k-points, this state lies 2.9 meV per Pu below parallel spins. The list leaves out further states, from +0.2 up.", "The electrons with a U may settle in several states, and this is the lowest that a search found in this cell."]}}